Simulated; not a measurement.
{"formula": "CoSn(SO4)2", "space_group": "P-1", "property": "band gap", "method": {"name": "HSE06, without phonons or spin–orbit coupling, but for the values that name the coupling", "program": "dft", "known_error": "In our tests on 44 magnetic insulators of 3d metals, HSE06 missed the measured gap, mostly an edge of absorption, by 0.7 eV on average, and was usually too wide."}, "notes": ["Whether the gap is direct is judged in the zone of the magnetic cell, which is twice as large as the crystal's primitive cell and folds its bands.", "Excitations within a partly filled d shell can absorb light far below this gap.", "That is with the moments along c, and is only an estimate, since a magnet's band edges may be other states in the two methods.", "The remaining notes are on the crystal's structure and ground state.", "The crystal's structure is within 0.1 Å of space group C2/m.", "r²SCAN+U can choose the wrong magnetic order, or give one to a crystal that really has none.", "With a U, an order of the d orbitals can distort a crystal far more than it really does."], "structure": {"cell": {"a": 4.807, "b": 4.83, "c": 7.403, "alpha": 87.06, "beta": 86.69, "gamma": 65.9}, "sites": [["Co", "1a", 0, 0, 0], ["Sn", "1b", 0, 0, 0.5], ["S", "2i", 0.3674, 0.3687, 0.7787], ["O", "2i", 0.237, 0.7078, 0.7876], ["O", "2i", 0.2472, 0.2459, 0.9327], ["O", "2i", 0.2934, 0.7509, 0.2123], ["O", "2i", 0.2984, 0.2942, 0.6001]], "relaxed_in": "r²SCAN+U (U = 2.3 eV on Co)", "starting_structure": "a calculated one from the Alexandria database"}, "values": {"band_gap_eV": 4.73, "gap_type": "indirect, but nearly direct", "least_direct_gap_eV": 4.74, "band_gap_with_spin_orbit_eV": 4.72, "sizes_of_the_largest_moments_within_atomic_spheres_μB": {"Co": 2.64}}, "ground_state": {"method": "r²SCAN+U", "program": "dft", "energy_above_hull_meV_per_atom": 49, "band_gap_eV": 3.55, "band_gap_with_spin_orbit_eV": 3.55, "magnetic_order": "antiferromagnetic"}, "notes_on_the_results": {"notes": ["The gap with spin–orbit coupling is HSE06's, less the 0.01 eV that the coupling takes from the gap in r²SCAN+U on this structure.", "The remaining notes are on the crystal's structure and ground state.", "The crystal's relaxation began in space group C2/m with 12 atoms in the primitive cell, and didn't keep that symmetry."]}, "run_times": {"this_property": ["HSE06 single point with band energies (24 atoms, 16 k-points, bands at 1 k-point, spin-polarised): 62 s on 16 vCPUs (AMD EPYC)."]}}